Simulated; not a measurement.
{"material": "amorphous Al₀.₈Er₀.₂O₁.₅ on 4H-SiC", "family": "amorphous insulators on GaN and silicon carbide", "design": {"channel": "4H-SiC", "host": "Al", "guest": "Er", "share": 0.2, "nitrogen": 0}, "what": "one periodic stack of amorphous Al₀.₈Er₀.₂O₁.₅ and 4H-SiC(0001), with two interfaces", "formula": "Al35Er9C120H24O78Si120", "method": "Quenched from the melt with the learned potential PET-MAD, and partly relaxed in r²SCAN (our DFT code) with the channel's inner planes held. The barriers use this stack's line-up, HSE06 edges for the channel, and dielectric-dependent PBE0 edges for the vibrating glass. The channel is two mirrored halves, whose backs are capped with hydrogen and face each other across a gap.", "check_against_measurements": {"summary": "Barriers for holes were compared with 18 photoemission values from three groups, mostly of simple oxides on GaN. A change of insulator within one group's values was 0.63 eV off, against 1.03 eV for predicting no change, but among the metal oxides alone it was hardly better than predicting no change. Barriers for electrons failed the same check (1.6 eV off, no better than no change), and oxynitrides, the interface's own dipole and the other properties are unchecked.", "properties": {"barrier for holes": {"bar": "missed, with an error in a change of 0.63 eV, where 0.5 was allowed and predicting no change gives 1.03", "least_change_taken_as_resolved": "0.65 eV"}}, "failed": {"barrier for electrons": "an error in a change of 1.63 eV, against a bar of 0.50 and 1.60 for predicting no change"}}, "known_limit": "Against 12 measured cases on GaN and SiC, ten of this method's conduction edges were within about 0.8 eV, as often high as low. MgO's was about 3 eV too low, and that of an oxide of Al and Ti 1.5 eV too high. So a change in the barrier for electrons between insulators was no better than predicting none. Where our DFT code holds a lanthanide's 4f shell in the core, it uses pslibrary's PAW files with an added f projector. That projector was set by agreement with VASP, so a repeat in VASP isn't wholly independent.", "caveats": ["The learned potential treated Er as Y. DFT has Er with its 4f shell in the core, so the edges leave out any 4f levels.", "By our own rule, a cell is partly crystallised if its cations' strongest Bragg peak is over half a perfect crystal's. Glassy ones have 0.15 to 0.4 of it, and some lie between.", "The hybrid's gaps of these glasses can miss those of real films by about 2 eV either way. Silica's is 9.9 eV against a measured 8.9 (Afanas'ev and Stesmans, 2000), and MgO's barriers on GaN are 2.3 eV for holes and 0.1 for electrons, against a measured 1.2 and 2.8 (Supardan and colleagues, 2019)."], "against_photoemission": "This very pair wasn't compared. In the check's Al₂O₃ on 4H-SiC, the insulator's conduction edge over the channel's valence edge is 0.82 eV below one group's measured value, and the barrier for holes is 0.71 eV above one group's measured value. This design may miss by another amount.", "quench_ps": 13.8, "partly_crystallised": false, "strongest_bragg_peak_of_the_cations": 0.263, "barriers_ev": {"electrons": 1.2, "holes": 2.479}, "r2scan_gap_at_one_k_point_ev": 2.841, "largest_force_left_ev_angstrom": 0.038, "structure_from_learned_potential": {"lattice_angstrom": [[9.228, 5.328, 0.0], [-9.228, 5.328, 0.0], [0.0, 0.0, 45.519]], "sites_fractional": [["Si", 0.0022, 0.5027, 0.5998], ["Si", 0.1716, 0.8378, 0.6015], ["Si", 0.0043, 0.0038, 0.6008], ["Si", 0.1653, 0.3326, 0.6019], ["Si", 0.3354, 0.6678, 0.6027], ["Si", 0.3337, 0.1685, 0.6013], ["Si", 0.499, 0.5029, 0.6044], ["Si", 0.6788, 0.8424, 0.6062], ["Si", 0.4993, 0.0035, 0.6019], ["Si", 0.6643, 0.3363, 0.5989], ["Si", 0.8339, 0.6639, 0.6037], ["Si", 0.8301, 0.1713, 0.6028], ["C", 0.1699, 0.6707, 0.5875], ["C", 0.3345, 0.0026, 0.5876], ["C", 0.169, 0.1689, 0.5872], ["C", 0.3335, 0.501, 0.5889], ["C", 0.5059, 0.8368, 0.5908], ["C", 0.4981, 0.3372, 0.588], ["C", 0.6688, 0.6702, 0.5907], ["C", 0.8366, 0.0064, 0.5891], ["C", 0.6651, 0.1682, 0.5875], ["C", 0.8341, 0.5013, 0.5873], ["C", 0.0005, 0.8325, 0.5893], ["C", 0.9988, 0.3337, 0.5883], ["Si", 0.1675, 0.6676, 0.5464], ["Si", 0.3334, 0.0002, 0.5463], ["Si", 0.1671, 0.1672, 0.5463], ["Si", 0.3336, 0.5002, 0.5472], ["Si", 0.5017, 0.8338, 0.5479], ["Si", 0.499, 0.3343, 0.5466], ["Si", 0.6668, 0.6676, 0.548], ["Si", 0.8333, 0.001, 0.5472], ["Si", 0.6664, 0.1664, 0.5463], ["Si", 0.8335, 0.5007, 0.5462], ["Si", 0.9997, 0.8326, 0.5471], ["Si", 0.9995, 0.3328, 0.5467], ["C", 0.1667, 0.5, 0.533], ["C", 0.3333, 0.8333, 0.533], ["C", 0.1667, 1.0, 0.533], ["C", 0.3333, 0.3333, 0.533], ["C", 0.5, 0.6667, 0.533], ["C", 0.5, 0.1667, 0.533], ["C", 0.6667, 0.5, 0.533], ["C", 0.8333, 0.8333, 0.533], ["C", 0.6667, 1.0, 0.533], ["C", 0.8333, 0.3333, 0.533], ["C", 0.0, 0.6667, 0.533], ["C", 0.0, 0.1667, 0.533], ["Si", 0.1667, 0.5, 0.4914], ["Si", 0.3333, 0.8333, 0.4914], ["Si", 0.1667, 1.0, 0.4914], ["Si", 0.3333, 0.3333, 0.4914], ["Si", 0.5, 0.6667, 0.4914], ["Si", 0.5, 0.1667, 0.4914], ["Si", 0.6667, 0.5, 0.4914], ["Si", 0.8333, 0.8333, 0.4914], ["Si", 0.6667, 1.0, 0.4914], ["Si", 0.8333, 0.3333, 0.4914], ["Si", 0.0, 0.6667, 0.4914], ["Si", 0.0, 0.1667, 0.4914], ["C", 0.1667, 0.6667, 0.4776], ["C", 0.3333, 0.0, 0.4776], ["C", 0.1667, 0.1667, 0.4776], ["C", 0.3333, 0.5, 0.4776], ["C", 0.5, 0.8333, 0.4776], ["C", 0.5, 0.3333, 0.4776], ["C", 0.6667, 0.6667, 0.4776], ["C", 0.8333, 0.0, 0.4776], ["C", 0.6667, 0.1667, 0.4776], ["C", 0.8333, 0.5, 0.4776], ["C", 0.0, 0.8333, 0.4776], ["C", 0.0, 0.3333, 0.4776], ["Si", 0.1667, 0.6667, 0.4361], ["Si", 0.3333, 0.0, 0.4361], ["Si", 0.1667, 0.1667, 0.4361], ["Si", 0.3333, 0.5, 0.4361], ["Si", 0.5, 0.8333, 0.4361], ["Si", 0.5, 0.3333, 0.4361], ["Si", 0.6667, 0.6667, 0.4361], ["Si", 0.8333, 0.0, 0.4361], ["Si", 0.6667, 0.1667, 0.4361], ["Si", 0.8333, 0.5, 0.4361], ["Si", 0.0, 0.8333, 0.4361], ["Si", 0.0, 0.3333, 0.4361], ["C", 1.0, 0.5, 0.4224], ["C", 0.1667, 0.8333, 0.4224], ["C", 0.0, 0.0, 0.4224], ["C", 0.1667, 0.3333, 0.4224], ["C", 0.3333, 0.6667, 0.4224], ["C", 0.3333, 0.1667, 0.4224], ["C", 0.5, 0.5, 0.4224], ["C", 0.6667, 0.8333, 0.4224], ["C", 0.5, 1.0, 0.4224], ["C", 0.6667, 0.3333, 0.4224], ["C", 0.8333, 0.6667, 0.4224], ["C", 0.8333, 0.1667, 0.4224], ["Si", 1.0, 0.5, 0.3808], ["Si", 0.1667, 0.8333, 0.3808], ["Si", 0.0, 0.0, 0.3808], ["Si", 0.1667, 0.3333, 0.3808], ["Si", 0.3333, 0.6667, 0.3808], ["Si", 0.3333, 0.1667, 0.3808], ["Si", 0.5, 0.5, 0.3808], ["Si", 0.6667, 0.8333, 0.3808], ["Si", 0.5, 1.0, 0.3808], ["Si", 0.6667, 0.3333, 0.3808], ["Si", 0.8333, 0.6667, 0.3808], ["Si", 0.8333, 0.1667, 0.3808], ["C", 0.1667, 0.6667, 0.3669], ["C", 0.3333, 0.0, 0.3669], ["C", 0.1667, 0.1667, 0.3669], ["C", 0.3333, 0.5, 0.3669], ["C", 0.5, 0.8333, 0.3669], ["C", 0.5, 0.3333, 0.3669], ["C", 0.6667, 0.6667, 0.3669], ["C", 0.8333, 0.0, 0.3669], ["C", 0.6667, 0.1667, 0.3669], ["C", 0.8333, 0.5, 0.3669], ["C", 0.0, 0.8333, 0.3669], ["C", 0.0, 0.3333, 0.3669], ["H", 0.1667, 0.6667, 0.3434], ["H", 0.3333, 0.0, 0.3434], ["H", 0.1667, 0.1667, 0.3434], ["H", 0.3333, 0.5, 0.3434], ["H", 0.5, 0.8333, 0.3434], ["H", 0.5, 0.3333, 0.3434], ["H", 0.6667, 0.6667, 0.3434], ["H", 0.8333, 0.0, 0.3434], ["H", 0.6667, 0.1667, 0.3434], ["H", 0.8333, 0.5, 0.3434], ["H", 0.0, 0.8333, 0.3434], ["H", 0.0, 0.3333, 0.3434], ["Si", 0.9964, 0.5002, 0.9988], ["Si", 0.169, 0.8449, 0.9988], ["Si", 0.0023, 0.0032, 0.9993], ["Si", 0.1675, 0.3373, 0.002], ["Si", 0.3284, 0.6676, 0.0008], ["Si", 0.3387, 0.1742, 0.9984], ["Si", 0.4988, 0.5033, 0.9997], ["Si", 0.6623, 0.8307, 0.0008], ["Si", 0.5054, 0.0053, 0.9985], ["Si", 0.6681, 0.3372, 0.9998], ["Si", 0.8374, 0.6735, 0.9996], ["Si", 0.8363, 0.1672, 0.0012], ["C", 0.1625, 0.6699, 0.0122], ["C", 0.3397, 0.0076, 0.0126], ["C", 0.1689, 0.1696, 0.0134], ["C", 0.3334, 0.5032, 0.0146], ["C", 0.4974, 0.8348, 0.0137], ["C", 0.5017, 0.3384, 0.0132], ["C", 0.6662, 0.6673, 0.0134], ["C", 0.8326, 0.9981, 0.0137], ["C", 0.6699, 0.1701, 0.0137], ["C", 0.8345, 0.5039, 0.0133], ["C", 0.0017, 0.8391, 0.0141], ["C", 0.0, 0.3364, 0.014], ["Si", 0.1654, 0.6673, 0.0547], ["Si", 0.3348, 0.0016, 0.0546], ["Si", 0.1673, 0.1667, 0.0552], ["Si", 0.3336, 0.5005, 0.0558], ["Si", 0.4993, 0.8338, 0.0553], ["Si", 0.5, 0.334, 0.055], ["Si", 0.6665, 0.6666, 0.0552], ["Si", 0.8332, 0.9991, 0.0554], ["Si", 0.6669, 0.1671, 0.0552], ["Si", 0.8339, 0.5008, 0.055], ["Si", 0.0004, 0.8346, 0.0552], ["Si", 0.9997, 0.3341, 0.0556], ["C", 0.1667, 0.5, 0.069], ["C", 0.3333, 0.8333, 0.069], ["C", 0.1667, 1.0, 0.069], ["C", 0.3333, 0.3333, 0.069], ["C", 0.5, 0.6667, 0.069], ["C", 0.5, 0.1667, 0.069], ["C", 0.6667, 0.5, 0.069], ["C", 0.8333, 0.8333, 0.069], ["C", 0.6667, 1.0, 0.069], ["C", 0.8333, 0.3333, 0.069], ["C", 0.0, 0.6667, 0.069], ["C", 0.0, 0.1667, 0.069], ["Si", 0.1667, 0.5, 0.1106], ["Si", 0.3333, 0.8333, 0.1106], ["Si", 0.1667, 1.0, 0.1106], ["Si", 0.3333, 0.3333, 0.1106], ["Si", 0.5, 0.6667, 0.1106], ["Si", 0.5, 0.1667, 0.1106], ["Si", 0.6667, 0.5, 0.1106], ["Si", 0.8333, 0.8333, 0.1106], ["Si", 0.6667, 1.0, 0.1106], ["Si", 0.8333, 0.3333, 0.1106], ["Si", 0.0, 0.6667, 0.1106], ["Si", 0.0, 0.1667, 0.1106], ["C", 0.1667, 0.6667, 0.1245], ["C", 0.3333, 0.0, 0.1245], ["C", 0.1667, 0.1667, 0.1245], ["C", 0.3333, 0.5, 0.1245], ["C", 0.5, 0.8333, 0.1245], ["C", 0.5, 0.3333, 0.1245], ["C", 0.6667, 0.6667, 0.1245], ["C", 0.8333, 0.0, 0.1245], ["C", 0.6667, 0.1667, 0.1245], ["C", 0.8333, 0.5, 0.1245], ["C", 0.0, 0.8333, 0.1245], ["C", 0.0, 0.3333, 0.1245], ["Si", 0.1667, 0.6667, 0.166], ["Si", 0.3333, 0.0, 0.166], ["Si", 0.1667, 0.1667, 0.166], ["Si", 0.3333, 0.5, 0.166], ["Si", 0.5, 0.8333, 0.166], ["Si", 0.5, 0.3333, 0.166], ["Si", 0.6667, 0.6667, 0.166], ["Si", 0.8333, 0.0, 0.166], ["Si", 0.6667, 0.1667, 0.166], ["Si", 0.8333, 0.5, 0.166], ["Si", 0.0, 0.8333, 0.166], ["Si", 0.0, 0.3333, 0.166], ["C", 1.0, 0.5, 0.1797], ["C", 0.1667, 0.8333, 0.1797], ["C", 0.0, 0.0, 0.1797], ["C", 0.1667, 0.3333, 0.1797], ["C", 0.3333, 0.6667, 0.1797], ["C", 0.3333, 0.1667, 0.1797], ["C", 0.5, 0.5, 0.1797], ["C", 0.6667, 0.8333, 0.1797], ["C", 0.5, 1.0, 0.1797], ["C", 0.6667, 0.3333, 0.1797], ["C", 0.8333, 0.6667, 0.1797], ["C", 0.8333, 0.1667, 0.1797], ["Si", 1.0, 0.5, 0.2213], ["Si", 0.1667, 0.8333, 0.2213], ["Si", 0.0, 0.0, 0.2213], ["Si", 0.1667, 0.3333, 0.2213], ["Si", 0.3333, 0.6667, 0.2213], ["Si", 0.3333, 0.1667, 0.2213], ["Si", 0.5, 0.5, 0.2213], ["Si", 0.6667, 0.8333, 0.2213], ["Si", 0.5, 1.0, 0.2213], ["Si", 0.6667, 0.3333, 0.2213], ["Si", 0.8333, 0.6667, 0.2213], ["Si", 0.8333, 0.1667, 0.2213], ["C", 0.1667, 0.6667, 0.2351], ["C", 0.3333, 0.0, 0.2351], ["C", 0.1667, 0.1667, 0.2351], ["C", 0.3333, 0.5, 0.2351], ["C", 0.5, 0.8333, 0.2351], ["C", 0.5, 0.3333, 0.2351], ["C", 0.6667, 0.6667, 0.2351], ["C", 0.8333, 0.0, 0.2351], ["C", 0.6667, 0.1667, 0.2351], ["C", 0.8333, 0.5, 0.2351], ["C", 0.0, 0.8333, 0.2351], ["C", 0.0, 0.3333, 0.2351], ["H", 0.1667, 0.6667, 0.2586], ["H", 0.3333, 0.0, 0.2586], ["H", 0.1667, 0.1667, 0.2586], ["H", 0.3333, 0.5, 0.2586], ["H", 0.5, 0.8333, 0.2586], ["H", 0.5, 0.3333, 0.2586], ["H", 0.6667, 0.6667, 0.2586], ["H", 0.8333, 0.0, 0.2586], ["H", 0.6667, 0.1667, 0.2586], ["H", 0.8333, 0.5, 0.2586], ["H", 0.0, 0.8333, 0.2586], ["H", 0.0, 0.3333, 0.2586], ["O", 0.7663, 0.5885, 0.8592], ["Er", 0.3541, 0.3365, 0.8515], ["Al", 0.7502, 0.4266, 0.7824], ["Al", 0.4992, 0.1606, 0.8272], ["O", 0.8045, 0.5321, 0.9152], ["O", 0.1953, 0.8405, 0.6385], ["O", 0.1945, 0.421, 0.8515], ["O", 0.7397, 0.2547, 0.9153], ["Er", 0.6726, 0.9516, 0.769], ["Al", 0.6587, 0.5435, 0.8909], ["O", 0.7889, 0.3539, 0.6805], ["O", 0.3202, 0.0931, 0.8129], ["O", 0.0763, 0.7986, 0.7267], ["O", 0.6384, 0.491, 0.6899], ["O", 0.0021, 0.8457, 0.8263], ["Al", 0.1952, 0.8074, 0.9026], ["O", 0.987, 0.4804, 0.9613], ["O", 0.269, 0.6664, 0.7395], ["Er", 0.5077, 0.1877, 0.9084], ["O", 0.0581, 0.3539, 0.7201], ["Al", 0.3515, 0.3488, 0.9364], ["O", 0.2242, 0.7523, 0.8063], ["Al", 0.131, 0.0207, 0.8219], ["O", 0.048, 0.8396, 0.9141], ["O", 0.6412, 0.825, 0.964], ["O", 0.808, 0.1824, 0.6393], ["Er", 0.9997, 0.3518, 0.6724], ["O", 0.5194, 0.1457, 0.6849], ["O", 0.7875, 0.0462, 0.8101], ["O", 0.0147, 0.5138, 0.6358], ["O", 0.6553, 0.5012, 0.7607], ["O", 0.0468, 0.4264, 0.7879], ["O", 0.0007, 0.14, 0.6799], ["Al", 0.4623, 0.4832, 0.6779], ["O", 0.8242, 0.3813, 0.7517], ["Er", 0.3332, 0.2255, 0.772], ["O", 0.1513, 0.3122, 0.6374], ["Al", 0.9784, 0.0482, 0.7606], ["Al", 0.1708, 0.6704, 0.652], ["O", 0.186, 0.178, 0.9227], ["Al", 0.8779, 0.7129, 0.9275], ["O", 0.593, 0.0257, 0.7347], ["Al", 0.1722, 0.1713, 0.6593], ["O", 0.3191, 0.6629, 0.6382], ["O", 0.8257, 0.8791, 0.7544], ["O", 0.3056, 0.3941, 0.7445], ["Al", 0.3313, 0.0103, 0.6628], ["O", 0.0186, 0.0104, 0.6366], ["Al", 0.4509, 0.0253, 0.7173], ["O", 0.487, 0.6146, 0.7048], ["O", 0.8443, 0.1488, 0.965], ["O", 0.3169, 0.6501, 0.9647], ["Al", 0.5607, 0.5626, 0.7857], ["O", 0.8956, 0.1532, 0.7595], ["O", 0.8456, 0.6858, 0.9647], ["Al", 0.699, 0.0262, 0.8423], ["Al", 0.8497, 0.6801, 0.8279], ["Al", 0.8146, 0.4102, 0.9391], ["O", 0.835, 0.1818, 0.8613], ["Al", 0.1748, 0.279, 0.7175], ["O", 0.3131, 0.9903, 0.9147], ["Al", 0.6819, 0.0009, 0.949], ["O", 0.3206, 0.1554, 0.6374], ["O", 0.3449, 0.1923, 0.9621], ["O", 0.896, 0.5721, 0.8021], ["O", 0.7184, 0.8692, 0.6416], ["O", 0.2894, 0.3258, 0.6856], ["Al", 0.6825, 0.8449, 0.8991], ["Al", 0.075, 0.5983, 0.797], ["Al", 0.7502, 0.484, 0.6607], ["O", 0.0174, 0.3082, 0.9189], ["O", 0.112, 0.0977, 0.7325], ["Al", 0.5895, 0.7031, 0.8424], ["O", 0.496, 0.3847, 0.9102], ["Er", 0.7117, 0.6965, 0.7244], ["O", 0.4952, 0.4994, 0.6401], ["O", 0.6734, 0.3412, 0.9644], ["O", 0.4239, 0.4112, 0.8041], ["Al", 0.4637, 0.6555, 0.9437], ["O", 0.8818, 0.8556, 0.6937], ["O", 0.1923, 0.0333, 0.6812], ["O", 0.4976, 0.0298, 0.6379], ["O", 0.1358, 0.1492, 0.8465], ["O", 0.4824, 0.5097, 0.9633], ["O", 0.6186, 0.2797, 0.801], ["Er", 0.6444, 0.3235, 0.7206], ["O", 0.0977, 0.1073, 0.7905], ["Al", 0.8788, 0.9606, 0.6636], ["O", 0.5328, 0.678, 0.7615], ["Al", 0.1505, 0.4946, 0.9386], ["O", 0.777, 0.0216, 0.9149], ["Al", 0.6523, 0.1885, 0.6562], ["O", 0.112, 0.6007, 0.6864], ["O", 0.015, 0.0216, 0.9627], ["Al", 0.0657, 0.9369, 0.7088], ["Er", 0.0195, 0.2466, 0.8258], ["O", 0.5132, 0.5661, 0.8693], ["O", 0.7328, 0.7213, 0.91], ["O", 0.657, 0.3361, 0.6353], ["O", 0.6849, 0.6805, 0.8125], ["Al", 0.8559, 0.2053, 0.8992], ["Al", 0.1784, 0.0058, 0.9377], ["O", 0.4391, 0.7208, 0.8348], ["Al", 0.9644, 0.337, 0.7536], ["O", 0.6912, 0.8742, 0.8611], ["Al", 0.3543, 0.8264, 0.8335], ["O", 0.1605, 0.3408, 0.9655], ["O", 0.4323, 0.1591, 0.738], ["O", 0.4923, 0.2295, 0.8617], ["O", 0.5352, 0.0138, 0.9627], ["O", 0.8327, 0.6404, 0.6394], ["O", 0.3244, 0.886, 0.6945], ["O", 0.1639, 0.6312, 0.9137], ["O", 0.3154, 0.4937, 0.9228], ["O", 0.5082, 0.7744, 0.9133], ["Al", 0.1875, 0.7292, 0.7149], ["O", 0.1728, 0.8758, 0.9644], ["Al", 0.0409, 0.1836, 0.9428], ["Al", 0.3763, 0.587, 0.7373], ["Er", 0.3118, 0.6084, 0.8795], ["O", 0.5227, 0.0058, 0.8332], ["O", 0.2724, 0.7981, 0.8682]]}, "structure_after_r2scan": {"lattice_angstrom": [[9.228, 5.328, 0.0], [-9.228, 5.328, 0.0], [0.0, 0.0, 45.519]], "sites_fractional": [["Si", 0.0008, 0.4996, 0.5999], ["Si", 0.1699, 0.8342, 0.6014], ["Si", 0.0024, 0.0009, 0.6009], ["Si", 0.1638, 0.3299, 0.6021], ["Si", 0.3348, 0.6653, 0.6026], ["Si", 0.3322, 0.1652, 0.6014], ["Si", 0.4974, 0.4998, 0.6044], ["Si", 0.6771, 0.8397, 0.6061], ["Si", 0.4977, 0.0008, 0.602], ["Si", 0.6629, 0.3333, 0.5992], ["Si", 0.8321, 0.6607, 0.6039], ["Si", 0.8294, 0.1687, 0.6028], ["C", 0.1685, 0.6679, 0.5875], ["C", 0.333, 0.9997, 0.5876], ["C", 0.1677, 0.1665, 0.5874], ["C", 0.3323, 0.4983, 0.589], ["C", 0.5048, 0.8349, 0.5908], ["C", 0.4971, 0.3344, 0.5882], ["C", 0.6674, 0.6676, 0.5908], ["C", 0.8355, 0.004, 0.5891], ["C", 0.6641, 0.1658, 0.5877], ["C", 0.8327, 0.4984, 0.5875], ["C", 0.9991, 0.8301, 0.5895], ["C", 0.9979, 0.3314, 0.5882], ["Si", 0.1672, 0.6671, 0.5465], ["Si", 0.3331, 0.9997, 0.5464], ["Si", 0.167, 0.1669, 0.5464], ["Si", 0.3333, 0.4996, 0.5473], ["Si", 0.5015, 0.8335, 0.5479], ["Si", 0.4988, 0.3338, 0.5467], ["Si", 0.6666, 0.6671, 0.5481], ["Si", 0.8333, 0.0008, 0.5472], ["Si", 0.6663, 0.1661, 0.5464], ["Si", 0.8332, 0.5001, 0.5463], ["Si", 0.9994, 0.832, 0.5472], ["Si", 0.9994, 0.3323, 0.5467], ["C", 0.1667, 0.5, 0.533], ["C", 0.3333, 0.8333, 0.533], ["C", 0.1667, 1.0, 0.533], ["C", 0.3333, 0.3333, 0.533], ["C", 0.5, 0.6667, 0.533], ["C", 0.5, 0.1667, 0.533], ["C", 0.6667, 0.5, 0.533], ["C", 0.8333, 0.8333, 0.533], ["C", 0.6667, 1.0, 0.533], ["C", 0.8333, 0.3333, 0.533], ["C", 0.0, 0.6667, 0.533], ["C", 0.0, 0.1667, 0.533], ["Si", 0.1667, 0.5, 0.4914], ["Si", 0.3333, 0.8333, 0.4914], ["Si", 0.1667, 1.0, 0.4914], ["Si", 0.3333, 0.3333, 0.4914], ["Si", 0.5, 0.6667, 0.4914], ["Si", 0.5, 0.1667, 0.4914], ["Si", 0.6667, 0.5, 0.4914], ["Si", 0.8333, 0.8333, 0.4914], ["Si", 0.6667, 1.0, 0.4914], ["Si", 0.8333, 0.3333, 0.4914], ["Si", 0.0, 0.6667, 0.4914], ["Si", 0.0, 0.1667, 0.4914], ["C", 0.1667, 0.6667, 0.4776], ["C", 0.3333, 0.0, 0.4776], ["C", 0.1667, 0.1667, 0.4776], ["C", 0.3333, 0.5, 0.4776], ["C", 0.5, 0.8333, 0.4776], ["C", 0.5, 0.3333, 0.4776], ["C", 0.6667, 0.6667, 0.4776], ["C", 0.8333, 0.0, 0.4776], ["C", 0.6667, 0.1667, 0.4776], ["C", 0.8333, 0.5, 0.4776], ["C", 0.0, 0.8333, 0.4776], ["C", 0.0, 0.3333, 0.4776], ["Si", 0.1667, 0.6667, 0.4361], ["Si", 0.3333, 0.0, 0.4361], ["Si", 0.1667, 0.1667, 0.4361], ["Si", 0.3333, 0.5, 0.4361], ["Si", 0.5, 0.8333, 0.4361], ["Si", 0.5, 0.3333, 0.4361], ["Si", 0.6667, 0.6667, 0.4361], ["Si", 0.8333, 0.0, 0.4361], ["Si", 0.6667, 0.1667, 0.4361], ["Si", 0.8333, 0.5, 0.4361], ["Si", 0.0, 0.8333, 0.4361], ["Si", 0.0, 0.3333, 0.4361], ["C", 1.0, 0.5, 0.4224], ["C", 0.1667, 0.8333, 0.4224], ["C", 0.0, 0.0, 0.4224], ["C", 0.1667, 0.3333, 0.4224], ["C", 0.3333, 0.6667, 0.4224], ["C", 0.3333, 0.1667, 0.4224], ["C", 0.5, 0.5, 0.4224], ["C", 0.6667, 0.8333, 0.4224], ["C", 0.5, 1.0, 0.4224], ["C", 0.6667, 0.3333, 0.4224], ["C", 0.8333, 0.6667, 0.4224], ["C", 0.8333, 0.1667, 0.4224], ["Si", 1.0, 0.5, 0.3808], ["Si", 0.1667, 0.8333, 0.3808], ["Si", 0.0, 0.0, 0.3808], ["Si", 0.1667, 0.3333, 0.3808], ["Si", 0.3333, 0.6667, 0.3808], ["Si", 0.3333, 0.1667, 0.3808], ["Si", 0.5, 0.5, 0.3808], ["Si", 0.6667, 0.8333, 0.3808], ["Si", 0.5, 1.0, 0.3808], ["Si", 0.6667, 0.3333, 0.3808], ["Si", 0.8333, 0.6667, 0.3808], ["Si", 0.8333, 0.1667, 0.3808], ["C", 0.1667, 0.6667, 0.3669], ["C", 0.3333, 0.0, 0.3669], ["C", 0.1667, 0.1667, 0.3669], ["C", 0.3333, 0.5, 0.3669], ["C", 0.5, 0.8333, 0.3669], ["C", 0.5, 0.3333, 0.3669], ["C", 0.6667, 0.6667, 0.3669], ["C", 0.8333, 0.0, 0.3669], ["C", 0.6667, 0.1667, 0.3669], ["C", 0.8333, 0.5, 0.3669], ["C", 0.0, 0.8333, 0.3669], ["C", 0.0, 0.3333, 0.3669], ["H", 0.1667, 0.6667, 0.3434], ["H", 0.3333, 0.0, 0.3434], ["H", 0.1667, 0.1667, 0.3434], ["H", 0.3333, 0.5, 0.3434], ["H", 0.5, 0.8333, 0.3434], ["H", 0.5, 0.3333, 0.3434], ["H", 0.6667, 0.6667, 0.3434], ["H", 0.8333, 0.0, 0.3434], ["H", 0.6667, 0.1667, 0.3434], ["H", 0.8333, 0.5, 0.3434], ["H", 0.0, 0.8333, 0.3434], ["H", 0.0, 0.3333, 0.3434], ["Si", 0.9953, 0.4961, 0.9987], ["Si", 0.1683, 0.841, 0.9988], ["Si", 0.0006, 0.9994, 0.9994], ["Si", 0.1658, 0.333, 0.002], ["Si", 0.3275, 0.6633, 0.0005], ["Si", 0.3375, 0.1703, 0.9987], ["Si", 0.4983, 0.499, 0.9998], ["Si", 0.6608, 0.8268, 0.0006], ["Si", 0.5038, 0.0015, 0.9987], ["Si", 0.6677, 0.3338, 0.9999], ["Si", 0.8367, 0.6698, 0.9994], ["Si", 0.8344, 0.1637, 0.0011], ["C", 0.1621, 0.6667, 0.012], ["C", 0.3383, 0.0039, 0.0128], ["C", 0.1677, 0.1664, 0.0135], ["C", 0.3325, 0.4994, 0.0145], ["C", 0.496, 0.8308, 0.0136], ["C", 0.5012, 0.335, 0.0133], ["C", 0.6659, 0.6643, 0.0132], ["C", 0.8311, 0.995, 0.0136], ["C", 0.6686, 0.1671, 0.0138], ["C", 0.834, 0.501, 0.0133], ["C", 0.0008, 0.8355, 0.0139], ["C", 0.9989, 0.333, 0.014], ["Si", 0.1652, 0.6666, 0.0546], ["Si", 0.3347, 0.0011, 0.0546], ["Si", 0.167, 0.1661, 0.0551], ["Si", 0.3334, 0.4998, 0.0556], ["Si", 0.4989, 0.833, 0.0551], ["Si", 0.5, 0.3335, 0.055], ["Si", 0.6665, 0.6661, 0.055], ["Si", 0.8328, 0.9984, 0.0552], ["Si", 0.6667, 0.1666, 0.0551], ["Si", 0.834, 0.5003, 0.0549], ["Si", 0.0002, 0.834, 0.0551], ["Si", 0.9993, 0.3335, 0.0555], ["C", 0.1667, 0.5, 0.069], ["C", 0.3333, 0.8333, 0.069], ["C", 0.1667, 1.0, 0.069], ["C", 0.3333, 0.3333, 0.069], ["C", 0.5, 0.6667, 0.069], ["C", 0.5, 0.1667, 0.069], ["C", 0.6667, 0.5, 0.069], ["C", 0.8333, 0.8333, 0.069], ["C", 0.6667, 1.0, 0.069], ["C", 0.8333, 0.3333, 0.069], ["C", 0.0, 0.6667, 0.069], ["C", 0.0, 0.1667, 0.069], ["Si", 0.1667, 0.5, 0.1106], ["Si", 0.3333, 0.8333, 0.1106], ["Si", 0.1667, 1.0, 0.1106], ["Si", 0.3333, 0.3333, 0.1106], ["Si", 0.5, 0.6667, 0.1106], ["Si", 0.5, 0.1667, 0.1106], ["Si", 0.6667, 0.5, 0.1106], ["Si", 0.8333, 0.8333, 0.1106], ["Si", 0.6667, 1.0, 0.1106], ["Si", 0.8333, 0.3333, 0.1106], ["Si", 0.0, 0.6667, 0.1106], ["Si", 0.0, 0.1667, 0.1106], ["C", 0.1667, 0.6667, 0.1245], ["C", 0.3333, 0.0, 0.1245], ["C", 0.1667, 0.1667, 0.1245], ["C", 0.3333, 0.5, 0.1245], ["C", 0.5, 0.8333, 0.1245], ["C", 0.5, 0.3333, 0.1245], ["C", 0.6667, 0.6667, 0.1245], ["C", 0.8333, 0.0, 0.1245], ["C", 0.6667, 0.1667, 0.1245], ["C", 0.8333, 0.5, 0.1245], ["C", 0.0, 0.8333, 0.1245], ["C", 0.0, 0.3333, 0.1245], ["Si", 0.1667, 0.6667, 0.166], ["Si", 0.3333, 0.0, 0.166], ["Si", 0.1667, 0.1667, 0.166], ["Si", 0.3333, 0.5, 0.166], ["Si", 0.5, 0.8333, 0.166], ["Si", 0.5, 0.3333, 0.166], ["Si", 0.6667, 0.6667, 0.166], ["Si", 0.8333, 0.0, 0.166], ["Si", 0.6667, 0.1667, 0.166], ["Si", 0.8333, 0.5, 0.166], ["Si", 0.0, 0.8333, 0.166], ["Si", 0.0, 0.3333, 0.166], ["C", 1.0, 0.5, 0.1797], ["C", 0.1667, 0.8333, 0.1797], ["C", 0.0, 0.0, 0.1797], ["C", 0.1667, 0.3333, 0.1797], ["C", 0.3333, 0.6667, 0.1797], ["C", 0.3333, 0.1667, 0.1797], ["C", 0.5, 0.5, 0.1797], ["C", 0.6667, 0.8333, 0.1797], ["C", 0.5, 1.0, 0.1797], ["C", 0.6667, 0.3333, 0.1797], ["C", 0.8333, 0.6667, 0.1797], ["C", 0.8333, 0.1667, 0.1797], ["Si", 1.0, 0.5, 0.2213], ["Si", 0.1667, 0.8333, 0.2213], ["Si", 0.0, 0.0, 0.2213], ["Si", 0.1667, 0.3333, 0.2213], ["Si", 0.3333, 0.6667, 0.2213], ["Si", 0.3333, 0.1667, 0.2213], ["Si", 0.5, 0.5, 0.2213], ["Si", 0.6667, 0.8333, 0.2213], ["Si", 0.5, 1.0, 0.2213], ["Si", 0.6667, 0.3333, 0.2213], ["Si", 0.8333, 0.6667, 0.2213], ["Si", 0.8333, 0.1667, 0.2213], ["C", 0.1667, 0.6667, 0.2351], ["C", 0.3333, 0.0, 0.2351], ["C", 0.1667, 0.1667, 0.2351], ["C", 0.3333, 0.5, 0.2351], ["C", 0.5, 0.8333, 0.2351], ["C", 0.5, 0.3333, 0.2351], ["C", 0.6667, 0.6667, 0.2351], ["C", 0.8333, 0.0, 0.2351], ["C", 0.6667, 0.1667, 0.2351], ["C", 0.8333, 0.5, 0.2351], ["C", 0.0, 0.8333, 0.2351], ["C", 0.0, 0.3333, 0.2351], ["H", 0.1667, 0.6667, 0.2586], ["H", 0.3333, 0.0, 0.2586], ["H", 0.1667, 0.1667, 0.2586], ["H", 0.3333, 0.5, 0.2586], ["H", 0.5, 0.8333, 0.2586], ["H", 0.5, 0.3333, 0.2586], ["H", 0.6667, 0.6667, 0.2586], ["H", 0.8333, 0.0, 0.2586], ["H", 0.6667, 0.1667, 0.2586], ["H", 0.8333, 0.5, 0.2586], ["H", 0.0, 0.8333, 0.2586], ["H", 0.0, 0.3333, 0.2586], ["O", 0.7621, 0.5712, 0.8584], ["Er", 0.3488, 0.3224, 0.8488], ["Al", 0.7433, 0.4052, 0.7815], ["Al", 0.4894, 0.1382, 0.8252], ["O", 0.8066, 0.522, 0.9148], ["O", 0.1938, 0.8336, 0.6384], ["O", 0.1897, 0.4019, 0.851], ["O", 0.7336, 0.2429, 0.9143], ["Er", 0.6666, 0.9276, 0.7696], ["Al", 0.6587, 0.5294, 0.8907], ["O", 0.7892, 0.351, 0.6808], ["O", 0.3124, 0.0706, 0.8099], ["O", 0.0661, 0.7779, 0.7248], ["O", 0.6344, 0.4831, 0.6897], ["O", 0.9943, 0.8275, 0.8248], ["Al", 0.1963, 0.7926, 0.9024], ["O", 0.9849, 0.4714, 0.9611], ["O", 0.2577, 0.6455, 0.7398], ["Er", 0.5052, 0.1741, 0.9046], ["O", 0.0468, 0.3371, 0.7193], ["Al", 0.3568, 0.3368, 0.9364], ["O", 0.2155, 0.7251, 0.8067], ["Al", 0.1255, 0.0021, 0.8204], ["O", 0.0499, 0.8266, 0.9138], ["O", 0.6377, 0.8186, 0.9637], ["O", 0.8083, 0.1792, 0.6395], ["Er", 0.9975, 0.3469, 0.6721], ["O", 0.5253, 0.1362, 0.6862], ["O", 0.7841, 0.0285, 0.8096], ["O", 0.0136, 0.5087, 0.6358], ["O", 0.6503, 0.4832, 0.7594], ["O", 0.0333, 0.3983, 0.7875], ["O", 0.003, 0.1345, 0.6809], ["Al", 0.4566, 0.472, 0.6776], ["O", 0.8121, 0.3575, 0.7504], ["Er", 0.319, 0.205, 0.7702], ["O", 0.1468, 0.3064, 0.6377], ["Al", 0.9685, 0.0269, 0.7602], ["Al", 0.1708, 0.6634, 0.6518], ["O", 0.1878, 0.1661, 0.9224], ["Al", 0.8781, 0.7019, 0.9272], ["O", 0.5729, 0.9815, 0.7358], ["Al", 0.1701, 0.1631, 0.6588], ["O", 0.3199, 0.6596, 0.638], ["O", 0.8168, 0.8558, 0.7546], ["O", 0.2919, 0.3716, 0.7435], ["Al", 0.3263, 0.999, 0.6626], ["O", 0.0151, 0.0066, 0.6368], ["Al", 0.4513, 0.0115, 0.7177], ["O", 0.478, 0.5993, 0.7048], ["O", 0.8399, 0.1437, 0.9649], ["O", 0.3145, 0.6397, 0.9644], ["Al", 0.5541, 0.5413, 0.7848], ["O", 0.8809, 0.1267, 0.7573], ["O", 0.8461, 0.68, 0.9644], ["Al", 0.6945, 0.0076, 0.8418], ["Al", 0.8443, 0.6605, 0.8268], ["Al", 0.8109, 0.3973, 0.9389], ["O", 0.8316, 0.1628, 0.8609], ["Al", 0.1587, 0.2563, 0.7158], ["O", 0.3154, 0.9783, 0.9139], ["Al", 0.6798, 0.9956, 0.9494], ["O", 0.3176, 0.1488, 0.6376], ["O", 0.3439, 0.1867, 0.9625], ["O", 0.8895, 0.5504, 0.8012], ["O", 0.7168, 0.8669, 0.6415], ["O", 0.2863, 0.3129, 0.6853], ["Al", 0.6773, 0.8303, 0.899], ["Al", 0.0673, 0.5725, 0.7964], ["Al", 0.7496, 0.479, 0.6608], ["O", 0.0129, 0.2925, 0.9184], ["O", 0.1044, 0.0776, 0.7323], ["Al", 0.5851, 0.6824, 0.8424], ["O", 0.5012, 0.3697, 0.9105], ["Er", 0.6999, 0.6828, 0.7238], ["O", 0.492, 0.493, 0.6401], ["O", 0.6741, 0.3358, 0.9645], ["O", 0.4152, 0.3875, 0.8022], ["Al", 0.4593, 0.6427, 0.9435], ["O", 0.8736, 0.8454, 0.6937], ["O", 0.1865, 0.0209, 0.6808], ["O", 0.495, 0.0265, 0.6381], ["O", 0.135, 0.1321, 0.8451], ["O", 0.4823, 0.5017, 0.9631], ["O", 0.6159, 0.2601, 0.8008], ["Er", 0.6382, 0.3176, 0.72], ["O", 0.0892, 0.0912, 0.7897], ["Al", 0.8758, 0.9548, 0.6639], ["O", 0.5248, 0.6564, 0.7609], ["Al", 0.1488, 0.4816, 0.9391], ["O", 0.7642, 0.0071, 0.9145], ["Al", 0.6522, 0.1833, 0.6564], ["O", 0.1145, 0.5876, 0.6859], ["O", 0.0118, 0.0152, 0.9627], ["Al", 0.0584, 0.9196, 0.708], ["Er", 0.0148, 0.2258, 0.8265], ["O", 0.5066, 0.5429, 0.8689], ["O", 0.733, 0.7093, 0.9092], ["O", 0.655, 0.3306, 0.6357], ["O", 0.6767, 0.6578, 0.812], ["Al", 0.8502, 0.1907, 0.8989], ["Al", 0.1817, 0.9955, 0.9371], ["O", 0.4336, 0.6976, 0.8347], ["Al", 0.9511, 0.3118, 0.7528], ["O", 0.6857, 0.8552, 0.8607], ["Al", 0.3488, 0.8026, 0.8332], ["O", 0.1562, 0.3331, 0.9654], ["O", 0.434, 0.1472, 0.7383], ["O", 0.4783, 0.2097, 0.8594], ["O", 0.5326, 0.0067, 0.963], ["O", 0.8306, 0.6354, 0.6396], ["O", 0.3203, 0.8756, 0.6944], ["O", 0.1644, 0.6161, 0.9133], ["O", 0.3132, 0.4775, 0.9226], ["O", 0.5007, 0.7525, 0.9118], ["Al", 0.1842, 0.7143, 0.7148], ["O", 0.1743, 0.8708, 0.9644], ["Al", 0.0453, 0.1759, 0.9424], ["Al", 0.3649, 0.5659, 0.7373], ["Er", 0.3072, 0.588, 0.8796], ["O", 0.5162, 0.9852, 0.8327], ["O", 0.2701, 0.7777, 0.8681]]}, "definitions": "The barrier for holes is the channel's valence edge less the insulator's, and that for electrons is the insulator's conduction edge less the channel's. By our own rule, the glass's valence edge passes over one filled level for every 20 anions, which in oxides usually puts it 0.2 to 0.7 eV under the highest, and with nitrogen can put it further. Its conduction edge passes over up to as many empty levels that are spread over fewer than ten atoms.", "run_times": ["r²SCAN and HSE06 on the channel's crystal in our DFT code (8 atoms): 8 s on 16 vCPUs (Intel Xeon).", "melt, quench and vibrations of the glass with PET-MAD, 6 runs (115 atoms): 2,138 to 3,420 s each on 4 vCPUs (AMD EPYC).", "r²SCAN relaxation of the glass in our DFT code, 6 runs (115 atoms): 118 to 234 s each on 16 vCPUs (AMD EPYC, Intel Xeon).", "levels of the glass in our DFT code, once with HSE06 and twice with dielectric-dependent PBE0, 6 runs (115 atoms): 159 to 412 s each on 16 vCPUs (AMD EPYC, Intel Xeon).", "melt and quench of the insulator on the channel with PET-MAD, 10 runs (290 atoms): 1,156 to 3,574 s each on 16 vCPUs (AMD EPYC, Intel Xeon).", "r²SCAN relaxation of the stack in our DFT code, 10 runs (386 atoms): 184 to 381 s each on 16 vCPUs (AMD EPYC, Intel Xeon)."]}